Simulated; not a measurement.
{"formula": "La2Ti3VO10", "space_group": "C222", "property": "magnetic ground state among collinear orders", "method": {"name": "r²SCAN+U (U = 1.4 eV on Ti and 1 eV on V)", "program": "dft", "known_error": "On oxides and halides with a U in our tests, it told rightly whether a magnet has a net moment or is an antiferromagnet in 158 of 184, missed measured ordered moments by 0.3 μB on average, and gave an order to 10 of 11 that really have none. Its competing phases and elements may have used any of our builds. Put on one zero, their energies agreed within 0.13 meV per atom in nine of ten, but about one magnetic run in fifty ended in another state."}, "notes": ["The moments are spins alone, and a site's is that within a sphere whose radius is about 0.4 of its atom's shortest bond.", "A label such as Ti1 counts that element's sites, in the structure's order.", "The polarisation is averaged over about 0.1 eV.", "Moments that are too large can reverse the polarisation's sign, as they do in iron.", "With a U, an order of the d orbitals can distort a crystal far more than it really does."], "caution": "Some of these results are doubtful; see the notes after them.", "values": {"magnetic_order": "ferromagnetic", "kind_of_order_is_decided_in_this_method": false, "net_moment_μB_per_formula_unit": 3.0, "magnetisation_T": 0.18, "site_moments_μB": {"Ti1": 0.18, "Ti2": 0.15, "V1": 1.89, "V2": 1.58}, "spin_polarisation_at_fermi_level_percent": 87, "list_of_orders_from_another_structure_or_filling": [{"order": "parallel spins", "energy_meV_per_magnetic_atom": 0}, {"order": "spins opposed in none of the V–V pairs at 3.93 Å and all at 12.57 Å", "energy_meV_per_magnetic_atom": 0.0}, {"order": "spins opposed in 1/4 of the V–V pairs at 3.93 Å and 1/4 at 12.57 Å", "energy_meV_per_magnetic_atom": 13.5}, {"order": "spins opposed in half of the V–V pairs at 3.93 Å and half at 12.57 Å", "energy_meV_per_magnetic_atom": 21}, {"order": "spins opposed in all of the V–V pairs at 3.93 Å and half at 12.57 Å", "energy_meV_per_magnetic_atom": 70}]}, "structure": {"cell": {"a": 5.569, "b": 24.585, "c": 5.551}, "sites": [["La", "8l", 0.2499, 0.1646, 0.7521], ["Ti", "4k", 0.25, 0.25, 0.2479], ["Ti", "8l", 0.243, 0.0858, 0.2506], ["V", "2a", 0, 0, 0], ["V", "2c", 0.5, 0, 0.5], ["O", "4g", 0, 0.0871, 0], ["O", "4g", 0, 0.2595, 0], ["O", "4g", 0, 0.3931, 0], ["O", "4h", 0, 0.099, 0.5], ["O", "4h", 0, 0.2624, 0.5], ["O", "4h", 0, 0.406, 0.5], ["O", "8l", 0.1965, 0.1726, 0.2391], ["O", "8l", 0.2431, 0.488, 0.2533]], "relaxed_in": "r²SCAN+U (U = 1.4 eV on Ti and 1 eV on V)", "starting_structure": "a calculated one from the Alexandria database"}, "ground_state": {"method": "r²SCAN+U", "program": "dft", "energy_above_hull_meV_per_atom": 68}, "notes_on_the_results": {"notes": ["By their coarse meshes of k-points, the list's energies can be several meV off.", "The runs in the list of orders had another structure, spin state or filling of the orbitals than the ground state, so their energies don't measure the coupling of its spins.", "The crystal's relaxation began in space group I-4m2 with 16 atoms in the primitive cell, and didn't keep that symmetry.", "The magnetic order is undecided, since an order that lay near or below parallel spins in rougher runs has no final run on this structure. The values are for the lowest that has one. The pairs that O bridges at over 140° are Ti–O–Ti at 3.92 Å (166°) and 3.95 Å (162°); and V–O–V at 3.93 Å (163°).", "This is the lowest state found from ten collinear starts. The list's distances and energies, per V, are from rougher runs with fewer k-points, on the structure to which parallel spins first relaxed. With the two compared states relaxed and with the full k-points, the best other state (spins opposed in all of the pairs at 3.93 Å and half at 12.57 Å) lies 44 meV per V higher. The list leaves out the state without moments, which lies at +1450.", "Parallel spins gain 78 meV per V on leaving the crystal's symmetry, under which the electrons share a degenerate level's orbitals equally. That comes from filling some of those orbitals rather than others, together with the distortion, and mostly from the filling if the atoms hardly move.", "Another order, which lay level with parallel spins in the rougher runs, has no final run on this state's structure. So their lead may be smaller.", "The electrons with a U may settle in several states, and this is the lowest that a search found in this cell. The orbitals with a U have less symmetry than the starting structure, and the atoms were free to follow.", "The minority spin has a gap of 3.06 eV, with the Fermi level within 0.05 eV of its upper edge.", "The crystal comes out as a metal with its U, which suits insulators: a U favours moments, and an order of charges or orbitals that would open a gap can be missed."]}}